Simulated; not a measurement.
{"formula": "ScPtAs", "space_group": "F-43m", "property": "orbital make-up of the electronic states", "method": {"name": "r²SCAN, with Löwdin's projections of the states", "program": "our DFT code", "known_error": "In our tests on 61 crystals, our DFT code and VASP agreed within 0.05 eV on a centre and 1 point on a share nine times in ten, but another choice of orbitals often changes a share by 10 to 60% of itself, and typically moves a centre by 0.1 eV, or by 0.3 for an early metal's d and 0.7 for a metal's p."}, "notes": ["Our DFT code projects the states on free atoms' orbitals, made orthogonal by Löwdin's method, and our own script averages over energy, so counts and shares are approximate.", "A shell's centre is the mean energy of the middle 80% of its filled states, over all its element's atoms, and its marks are the means around their 10% and 90% points. Its count includes its share of the bonds, so a formally empty shell has one too.", "Energies are from the Fermi level, and states are counted down to −12 eV, or −17 for Sc 3d, As 4s and As 4p. A shell may have gaps between its marks, so its centre is a mean and needn't be a level. Weight in a distant band can pull a mark far out, and the centre too.", "Densities of states are of both spins, and are converged to about 5%, except beside narrow peaks and in dips. Those at the Fermi level are averaged over about 0.1 eV, so beside a steep edge they take in its tail.", "The rest of the states lies in shells that aren't named, such as most elements' outer s, or in no orbital, as between the atoms. Most metals' empty p shells aren't projected on, so their neighbours' counts and shares take in part of that weight.", "The d shell of Sc is wide enough to take in part of the neighbours' states, so its weight in the filled states and at the Fermi level can be too high.", "These states are calculated without spin–orbit coupling, which would split Pt 5d."], "caution": "The crystal's structure or ground state is in some doubt; see the notes after the results.", "structure": {"cell": {"a": 6.131}, "sites": [["Sc", "4a", 0, 0, 0], ["Pt", "4c", 0.25, 0.25, 0.25], ["As", "4b", 0.5, 0.5, 0.5]], "relaxed_in": "r²SCAN", "starting_structure": "a calculated one from the Alexandria database"}, "values": {"filled_shells": {"Sc 3d": {"electrons_per_atom": 1.8, "centre_eV": -2.93, "lower_mark_eV": -6.9, "upper_mark_eV": -0.9}, "Pt 5d": {"electrons_per_atom": 8.9, "centre_eV": -4.22, "lower_mark_eV": -5.6, "upper_mark_eV": -2.4}, "As 4s": {"electrons_per_atom": 1.7, "centre_eV": -11.9, "lower_mark_eV": -12.5, "upper_mark_eV": -6.6}, "As 4p": {"electrons_per_atom": 3.9, "centre_eV": -4.02, "lower_mark_eV": -6.4, "upper_mark_eV": -1.3}}, "states_at_the_fermi_level_per_eV_per_atom": 0.003, "mean_states_per_eV_per_atom_in_ranges_from_the_fermi_level": {"−1.5 to 0 eV": 0.34, "−0.3 to 0 eV": 0.043, "0 to 0.3 eV": 0.002, "0 to 1.5 eV": 0.32}, "shares_at_the_fermi_level_percent": {"Sc 3d": 68, "As 4p": 19, "Pt 5d": 4, "the rest": 8}, "states_at_the_fermi_level_per_eV_per_atom_of_its_element": {"Sc 3d": 0.007, "Pt 5d": 0.0, "As 4s": 0.0, "As 4p": 0.002}}, "ground_state": {"method": "r²SCAN", "program": "our DFT code", "energy_above_hull_meV_per_atom": 16, "magnetic_order": "none"}, "notes_on_the_results": {"notes": ["Within 1.5 eV of the Fermi level the density of states, per eV and atom and averaged over about 0.1 eV, is highest (1.48) at the upper end of that range. Within 1.5 eV of the Fermi level it is lowest (0.002) at +0.10 eV.", "The remaining notes are on the crystal's structure and ground state.", "Learned potentials relaxed some other structures of this formula and put them higher, and DFT didn't calculate them, so one may still be lower.", "The ground state's bands, in r²SCAN, touch or overlap only slightly, and that functional can close a real gap."]}, "run_times": {"this_property": ["Our DFT code, r²SCAN single point with density of states (3 atoms, 10×10×10 k-mesh, 19×19×19 k-mesh for the density of states): 14 s on 4 vCPUs (AMD EPYC)."]}}